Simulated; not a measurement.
{"film": "amorphous La₂Si₂O₇", "guest": "Ta", "method": "Plane-wave PAW DFT in our DFT code, at Γ, in fixed periodic cells with one added atom of the guest. Many starts were proposed by a learned potential, and r²SCAN found every structure here, with a cutoff of 330 eV, coarse grids and a held total spin. Energies are single points at those structures, with a free spin and the program's search for lower electronic states, in r²SCAN, r²SCAN+rVV10 and PBEsol at 570 eV, and in HSE06 and DD-PBE0 at 510 eV. (The cutoffs are smooth, and the program's warnings quote their upper ends, 10% higher.) Another method may prefer another site, spin or path than r²SCAN's. DD-PBE0 is PBE0 with 1/ε∞ of exact exchange, here 0.31. A full shell with a wide gap was tested for a magnetic state only in r²SCAN. There is no spin–orbit coupling, and no thermal or zero-point term. A cell's highest filled and lowest empty Kohn–Sham levels are given where they lie at the guest, shifted for its images, which can put them outside the gap.", "cells": "The film is modelled by 6 periodic cells, with no surface, which were chosen from 8 for a low energy, a wide gap and few dangling bonds. First the learned potential PET-MAD-S 1.6 quenched them from the melt at a median rate of about 70 K/ps, with springs to keep hot anions from pairing. r²SCAN, in an earlier build of our DFT code, then aged each by keeping whichever of over 100 local disturbances lowered it, and r²SCAN+rVV10 relaxed it to zero stress. This record uses 2 of them.", "check_against_measurements": "We found no measured energy of solution or charge level to check these against. Ten ions' bonds in silica, two silicate glasses and As₂Se₃ were a mean of 3.7% from those in X-ray absorption, and mostly too long, which missed our mark of 3%. The measured ions have compensating charges nearby, which these lack, and six are in a glass of another composition.", "known_errors": "Cells scatter by a median 0.14 eV, and in 10 trials another seed's first search moved the stablest energy by a mean of 0.15 eV (each about 6% of a typical one), and at worst by 0.65 eV. In cells four times as large, 9 energies at charge +1 moved by a mean of 0.02 eV (about 1%), 16 at +2 by 0.10 eV (2%), and 10 at higher charges by 0.25 eV (5%), and at worst by 0.53 eV. About a tenth of charged sites have a potential that is centred away from the guest, and can be further off. VASP's r²SCAN, at the same structures, differed from 21 energies of solution by a mean of 0.04 eV (1.5%). A search twice as hard found a site over 0.1 eV lower for 16 of 81 charges, and ended that much higher for 3. Real films have rarer and deeper sites, and other defects, than a few small cells do, and their density may differ.", "film_alone": {"atoms_in_a_cell": {"La": 20, "O": 70, "Si": 20}, "density_g_per_cm3": 4.71, "r²SCAN_permittivity_at_Γ_as_a_median_of_three_cells": {"static": 13.55, "optical": 3.24}, "gap_at_Γ_eV": {"r²SCAN": 4.78, "r²SCAN+rVV10": 4.72, "PBEsol": 4.19, "HSE06": 6.01, "DD-PBE0": 7.32}}, "definitions": "An energy of solution is that of moving one atom from its own crystal (bcc Ta, relaxed in each semilocal method on a dense mesh), or from the vacuum, to the lowest site found in a cell. Any electrons go to or from the middle of that method's gap. A real contact sets another Fermi level, and each eV higher adds the charge × 1 eV, so a negative energy needn't mean that the metal dissolves. A charge is the whole cell's, and needn't be the guest's oxidation state. Its images are corrected by Kumagai and Oba's scheme. Charges from 0 to +5 were tried. A learned potential relaxed over 100 starts in a cell, in its voids and its bonds, and at each charge r²SCAN relaxed the lowest few and some others. In cell 1 r²SCAN also started from low sites found there for W and Mo. In cell 2 r²SCAN also started from low sites found there for Fe and Mo. The guest replaces no atom, so a slow reaction with the film could end lower. A charge has values only if r²SCAN leaves no loose electron, hole or spin in the film in at least half of the cells, though the film's own bonds may take up or give a pair of electrons. A level under 0 or over the gap lies in a band. Two of the film's atoms count as bonded up to 0.33 Å over their covalent radii's sum, unless both are Si, Ge, B or P and they share two or more N, O or C neighbours. A bond is listed as broken or made only if their distance also changes by over 0.5 Å, and a metal's contacts with metals, Si or Ge aren't listed.", "stablest_charge_at_mid-gap": {"r²SCAN": "+5", "r²SCAN+rVV10": "+5", "PBEsol": "+5", "HSE06": "+5", "DD-PBE0": "+5"}, "its_mean_energy_of_solution_eV": {"from_its_crystal": {"r²SCAN": -3.46, "r²SCAN+rVV10": -3.69, "PBEsol": -3.14}, "from_the_free_atom": {"r²SCAN": -11.38, "r²SCAN+rVV10": -12.0, "PBEsol": -12.07, "HSE06": -11.68, "DD-PBE0": -12.19}}, "references'_moments_μB": {"the_free_atom": 3.0}, "mean_charge_levels_over_the_valence_edge_eV": {"r²SCAN": {"+5/+4": 3.04, "+4/+3": 3.58, "+3/0": 3.62}, "r²SCAN+rVV10": {"+5/+4": 3.03, "+4/+3": 3.55, "+3/0": 3.59}, "PBEsol": {"+5/+4": 2.81, "+4/+3": 3.24, "+3/0": 3.28}, "HSE06": {"+5/+4": 3.81, "+4/+3": 4.42, "+3/0": 4.46}, "DD-PBE0": {"+5/+4": 4.54, "+4/+3": 5.21, "+3/0": 5.24}}, "methods_agree_on": {"the_stablest_charge": true, "the_sign_from_its_crystal": true, "the_sign_from_the_free_atom": true}, "by_charge": {"0": {"mean_from_its_crystal_eV": {"r²SCAN": 2.07, "r²SCAN+rVV10": 1.86, "PBEsol": 2.26}, "mean_from_the_free_atom_eV": {"r²SCAN": -5.85, "r²SCAN+rVV10": -6.45, "PBEsol": -6.67, "HSE06": -5.09, "DD-PBE0": -5.03}, "r²SCAN_lowest_sites": {"cell 1": {"from_its_crystal_eV": 1.59, "film's_bonds_changed": {"broken": {"La–O": 39, "Si–O": 6}, "made": {"La–O": 39, "Si–O": 5}}, "neighbours_Å": "O 1.81, O 2.12, O 2.17, Si 2.57, La 3.73", "guest's_Bader_charge_e": 1.36, "cell's_moment_μB": 1.0, "guest's_Hirshfeld_moment_μB": 0.59, "highest_filled_level": {"over_the_film's_valence_edge_eV": 3.64, "share_on_the_guest": 0.51}, "lowest_empty_level": {"over_the_film's_valence_edge_eV": 4.65, "share_on_the_guest": 0.32}, "atoms_within_3.6_Å_of_the_guest_xyz": "O 0.34 1.78 -0.09; O 1.11 -1.75 -0.45; O 0.10 -1.09 1.88; Si -2.54 -0.12 0.40; Si 0.30 -3.18 -0.70; O 2.94 0.19 1.54; Si 0.13 -0.39 3.39; O -2.97 -1.73 0.55; O 0.19 1.21 3.29"}, "cell 2": {"from_its_crystal_eV": 2.55, "film's_bonds_changed": {"broken": {"La–O": 8, "Si–O": 3}, "made": {"La–O": 10, "Si–O": 1}}, "neighbours_Å": "O 1.88, O 2.01, O 2.03, O 2.09, O 2.15", "guest's_Bader_charge_e": 2.28, "cell's_moment_μB": 1.0, "guest's_Hirshfeld_moment_μB": 0.55, "highest_filled_level": {"over_the_film's_valence_edge_eV": 3.04, "share_on_the_guest": 0.42}, "lowest_empty_level": {"over_the_film's_valence_edge_eV": 4.18, "share_on_the_guest": 0.32}, "atoms_within_3.6_Å_of_the_guest_xyz": "O 0.14 1.18 1.46; O 1.98 -0.31 -0.03; O -0.27 -1.64 1.17; O -2.06 0.20 0.33; O -0.39 -1.20 -1.74; Si 0.19 0.23 -2.62; O 0.38 3.00 -0.83; Si -3.17 -0.80 -0.33; La -2.19 2.19 -1.26; La 1.52 -0.92 2.91; La -2.03 0.28 2.76; La 2.69 2.04 -1.08; Si 3.41 -0.99 0.31; La -0.42 -3.56 -0.11; O -2.67 -2.33 -0.56"}}}, "+1": {"mean_from_its_crystal_eV": {"r²SCAN": 0.87, "r²SCAN+rVV10": 0.65, "PBEsol": 1.11}, "mean_from_the_free_atom_eV": {"r²SCAN": -7.05, "r²SCAN+rVV10": -7.65, "PBEsol": -7.82, "HSE06": -6.49, "DD-PBE0": -6.55}, "r²SCAN_lowest_sites": {"cell 1": {"from_its_crystal_eV": 0.23, "charge_correction_in_that_eV": 0.16, "film's_bonds_changed": {"broken": {"La–O": 38, "Si–O": 6}, "made": {"La–O": 38, "Si–O": 5}}, "neighbours_Å": "O 1.80, O 2.11, O 2.11, Si 2.61, La 3.86", "guest's_Bader_charge_e": 1.64, "cell's_moment_μB": 2.0, "guest's_Hirshfeld_moment_μB": 1.3, "highest_filled_level": {"over_the_film's_valence_edge_eV": 2.62, "share_on_the_guest": 0.61}, "lowest_empty_level": {"over_the_film's_valence_edge_eV": 4.01, "share_on_the_guest": 0.42}, "atoms_within_3.6_Å_of_the_guest_xyz": "O 0.34 1.76 -0.03; O 0.10 -1.00 1.85; O 1.12 -1.73 -0.46; Si -2.57 -0.11 0.41; Si 0.29 -3.15 -0.71; O 2.92 0.21 1.52; Si 0.14 -0.35 3.39; O -3.01 -1.70 0.58; O -0.98 -2.95 -1.69; O 0.18 1.25 3.31"}, "cell 2": {"from_its_crystal_eV": 1.51, "charge_correction_in_that_eV": 0.1, "film's_bonds_changed": {"broken": {"La–O": 10, "Si–O": 3}, "made": {"La–O": 10, "Si–O": 1}}, "neighbours_Å": "O 1.86, O 1.92, O 1.94, O 2.03, O 2.18", "guest's_Bader_charge_e": 2.62, "cell's_moment_μB": 0, "lowest_empty_level": {"over_the_film's_valence_edge_eV": 3.75, "share_on_the_guest": 0.4}, "atoms_within_3.6_Å_of_the_guest_xyz": "O 0.12 1.17 1.44; O -0.21 -1.62 1.01; O 1.91 -0.15 -0.30; O -1.99 0.38 0.18; O -0.56 -1.07 -1.81; Si 0.04 0.37 -2.64; O 0.19 3.09 -0.83; Si -3.22 -0.65 -0.29; La 1.36 -0.86 2.99; Si 3.30 -0.82 0.25; La -2.31 0.42 2.70; O -2.78 -2.19 -0.50; La -0.59 -3.53 -0.28"}}}, "+2": {"mean_from_its_crystal_eV": {"r²SCAN": -0.21, "r²SCAN+rVV10": -0.44, "PBEsol": 0.17}, "mean_from_the_free_atom_eV": {"r²SCAN": -8.13, "r²SCAN+rVV10": -8.74, "PBEsol": -8.76, "HSE06": -7.69, "DD-PBE0": -7.86}, "r²SCAN_lowest_sites": {"cell 1": {"from_its_crystal_eV": -0.28, "charge_correction_in_that_eV": 0.57, "film's_bonds_changed": {"broken": {"La–O": 38, "Si–O": 6}, "made": {"La–O": 36, "Si–O": 5}}, "neighbours_Å": "O 1.79, O 1.98, O 1.98, Si 2.65, O 2.82", "guest's_Bader_charge_e": 2.07, "cell's_moment_μB": 1.0, "guest's_Hirshfeld_moment_μB": 0.71, "highest_filled_level": {"over_the_film's_valence_edge_eV": 1.75, "share_on_the_guest": 0.61}, "lowest_empty_level": {"over_the_film's_valence_edge_eV": 3.47, "share_on_the_guest": 0.49}, "atoms_within_3.6_Å_of_the_guest_xyz": "O 0.22 1.76 -0.28; O -0.09 -0.96 1.72; O 0.86 -1.56 -0.87; Si -2.64 -0.11 0.20; O 2.56 0.19 1.15; Si 0.13 -3.08 -1.00; Si -0.01 -0.32 3.29; O -0.02 1.27 3.11; O -3.06 -1.69 0.37; O -0.14 -3.51 0.55; La 2.16 -2.18 1.81"}, "cell 2": {"from_its_crystal_eV": -0.14, "charge_correction_in_that_eV": 0.23, "film's_bonds_changed": {"broken": {"La–O": 10, "Si–O": 1}, "made": {"La–O": 8, "Si–O": 1}}, "neighbours_Å": "O 1.85, O 2.03, O 2.18, O 2.18, O 2.22", "guest's_Bader_charge_e": 1.82, "cell's_moment_μB": 1.0, "guest's_Hirshfeld_moment_μB": 0.69, "highest_filled_level": {"over_the_film's_valence_edge_eV": 3.08, "share_on_the_guest": 0.51}, "atoms_within_3.6_Å_of_the_guest_xyz": "O 0.83 -0.15 -1.64; O 0.18 -1.85 0.82; O 0.74 0.60 1.96; O -0.59 2.09 -0.19; O -1.87 0.13 1.19; La -2.72 1.02 -0.99; La 2.51 1.76 -1.26; Si 2.24 1.12 2.24; O 3.11 1.03 0.88; Si 0.96 -2.61 2.06; Si -2.90 -1.07 1.69"}}}, "+3": {"mean_from_its_crystal_eV": {"r²SCAN": -1.62, "r²SCAN+rVV10": -1.84, "PBEsol": -1.29}, "mean_from_the_free_atom_eV": {"r²SCAN": -9.54, "r²SCAN+rVV10": -10.14, "PBEsol": -10.22, "HSE06": -9.45, "DD-PBE0": -9.77}, "r²SCAN_lowest_sites": {"cell 1": {"from_its_crystal_eV": -1.69, "charge_correction_in_that_eV": 1.0, "film's_bonds_changed": {"broken": {"La–O": 42, "Si–O": 2}, "made": {"La–O": 40, "Si–O": 2}}, "neighbours_Å": "O 1.82, O 1.97, O 2.00, O 2.11", "guest's_Bader_charge_e": 2.01, "cell's_moment_μB": 0.0, "guest's_Hirshfeld_moment_μB": 0.02, "highest_filled_level": {"over_the_film's_valence_edge_eV": 1.83, "share_on_the_guest": 0.59}, "lowest_empty_level": {"over_the_film's_valence_edge_eV": 3.6, "share_on_the_guest": 0.59}, "atoms_within_3.6_Å_of_the_guest_xyz": "O 0.09 0.57 -1.73; O -1.81 0.56 0.56; O 1.85 -0.76 -0.01; O -0.08 -1.21 1.73; O -0.83 -2.59 -1.39; Si 3.29 0.09 0.05; Si -3.29 -0.13 0.39; Si -0.10 -0.63 3.31; O 3.03 1.69 -0.14; La -1.14 2.66 2.02; O -0.63 0.88 3.41"}, "cell 2": {"from_its_crystal_eV": -1.55, "charge_correction_in_that_eV": 0.78, "film's_bonds_changed": {"broken": {"La–O": 32, "Si–O": 3}, "made": {"La–O": 33, "Si–O": 3}}, "neighbours_Å": "O 1.81, O 1.96, O 2.12, O 2.17, O 2.37", "guest's_Bader_charge_e": 2.01, "cell's_moment_μB": 0, "highest_filled_level": {"over_the_film's_valence_edge_eV": 2.5, "share_on_the_guest": 0.48}, "atoms_within_3.6_Å_of_the_guest_xyz": "O -1.34 0.84 0.88; O 0.48 1.66 -0.91; O 0.77 -1.96 -0.20; O 0.02 -0.97 1.94; O -0.39 -0.41 -2.30; Si 0.49 -2.44 1.34; Si -1.73 -1.33 -2.43; O -2.88 -0.72 -1.48; La 0.47 1.11 3.17; La -1.25 3.14 0.34; La 2.71 2.07 0.42; O 0.86 3.00 1.56; O 3.32 -0.83 -1.10"}}}, "+4": {"mean_from_its_crystal_eV": {"r²SCAN": -2.81, "r²SCAN+rVV10": -3.03, "PBEsol": -2.43}, "mean_from_the_free_atom_eV": {"r²SCAN": -10.73, "r²SCAN+rVV10": -11.33, "PBEsol": -11.36, "HSE06": -10.87, "DD-PBE0": -11.32}, "r²SCAN_lowest_sites": {"cell 1": {"from_its_crystal_eV": -3.16, "charge_correction_in_that_eV": 1.09, "film's_bonds_changed": {"broken": {"La–O": 48, "Si–O": 2}, "made": {"La–O": 46, "Si–O": 2}}, "neighbours_Å": "O 1.87, O 1.94, O 2.03, O 2.05, O 2.10", "guest's_Bader_charge_e": 2.52, "cell's_moment_μB": 1.0, "guest's_Hirshfeld_moment_μB": 0.63, "highest_filled_level": {"over_the_film's_valence_edge_eV": 2.7, "share_on_the_guest": 0.53}, "atoms_within_3.6_Å_of_the_guest_xyz": "O -1.39 -0.76 1.00; O 1.18 -0.04 1.54; O -1.08 1.66 -0.44; O 0.88 0.56 -1.77; O 1.09 -1.71 -0.52; Si 2.39 1.16 -1.78; Si -1.52 2.95 0.45; O -2.00 0.29 -2.72; Si 1.17 -2.64 -1.83; La -0.37 -1.21 3.25; La 3.05 -1.52 0.87; La -3.20 -1.49 -0.42; O 3.46 0.46 -0.81"}, "cell 2": {"from_its_crystal_eV": -2.46, "charge_correction_in_that_eV": 1.37, "film's_bonds_changed": {"broken": {"La–O": 30, "Si–O": 3}, "made": {"La–O": 31, "Si–O": 3}}, "neighbours_Å": "O 1.79, O 1.94, O 2.11, O 2.15, O 2.18", "guest's_Bader_charge_e": 2.42, "cell's_moment_μB": 1.0, "guest's_Hirshfeld_moment_μB": 0.61, "highest_filled_level": {"over_the_film's_valence_edge_eV": 2.1, "share_on_the_guest": 0.51}, "lowest_empty_level": {"over_the_film's_valence_edge_eV": 3.66, "share_on_the_guest": 0.33}, "atoms_within_3.6_Å_of_the_guest_xyz": "O -1.40 0.71 0.87; O 0.46 1.71 -0.78; O 0.50 -0.70 1.92; O 0.71 -2.03 -0.14; O -0.47 -0.41 -2.09; Si 0.53 -2.30 1.48; Si -1.80 -1.34 -2.28; O -2.95 -0.74 -1.31; La -1.30 3.09 0.52; O 0.86 2.85 1.75; O -0.95 -2.94 1.67; O 3.28 -0.85 -0.95"}}}, "+5": {"mean_from_its_crystal_eV": {"r²SCAN": -3.46, "r²SCAN+rVV10": -3.69, "PBEsol": -3.14}, "mean_from_the_free_atom_eV": {"r²SCAN": -11.38, "r²SCAN+rVV10": -12.0, "PBEsol": -12.07, "HSE06": -11.68, "DD-PBE0": -12.19}, "r²SCAN_lowest_sites": {"cell 1": {"from_its_crystal_eV": -4.01, "charge_correction_in_that_eV": 1.97, "film's_bonds_changed": {"broken": {"La–O": 47, "Si–O": 2}, "made": {"La–O": 46, "Si–O": 2}}, "neighbours_Å": "O 1.81, O 1.84, O 1.98, O 1.99, O 2.04", "guest's_Bader_charge_e": 2.94, "cell's_moment_μB": 0, "lowest_empty_level": {"over_the_film's_valence_edge_eV": 3.7, "share_on_the_guest": 0.41}, "atoms_within_3.6_Å_of_the_guest_xyz": "O 1.08 0.28 1.43; O -1.37 -0.90 0.83; O -1.00 1.67 -0.34; O 0.93 -1.68 -0.51; O 0.86 0.55 -1.76; Si 2.38 1.17 -1.76; O -2.00 0.30 -2.64; Si -1.51 2.97 0.50; Si 1.12 -2.65 -1.81; La 3.06 -1.52 0.82; La -0.47 -1.16 3.32; O 3.44 0.45 -0.80"}, "cell 2": {"from_its_crystal_eV": -2.92, "charge_correction_in_that_eV": 2.35, "film's_bonds_changed": {"broken": {"La–O": 30, "Si–O": 3}, "made": {"La–O": 29, "Si–O": 3}}, "neighbours_Å": "O 1.77, O 1.83, O 2.02, O 2.05, O 2.15", "guest's_Bader_charge_e": 2.84, "cell's_moment_μB": 0, "lowest_empty_level": {"over_the_film's_valence_edge_eV": 3.34, "share_on_the_guest": 0.43}, "atoms_within_3.6_Å_of_the_guest_xyz": "O -1.47 0.64 0.75; O 0.76 1.57 -0.55; O 0.74 -0.49 1.81; O -0.50 -0.40 -1.94; O 0.75 -2.01 -0.09; Si 0.69 -2.16 1.55; Si -1.81 -1.37 -2.19; O -2.97 -0.76 -1.25; O -0.80 -2.75 1.84; La -1.26 3.14 0.66; O 0.98 2.82 1.86"}}}}, "doubts": ["Some of these results are doubtful; see the notes after them."], "notes_on_the_results": {"doubts": ["At charge 0 in cell 1, the charge may only just stay at the guest, as it didn't in the search's first look, which can have been at another site.", "At charge 0 in cell 1, the film ends 0.62 eV lower in r²SCAN once the guest is taken out again, and that gain isn't counted.", "At charge 0 in cell 2, in r²SCAN, r²SCAN+rVV10 and HSE06, an electron lies in the film, away from the guest.", "At charge +1 in cell 1, the film ends 0.62 eV lower in r²SCAN once the guest is taken out again, and that gain isn't counted.", "At charge +1, the cells' sites rank quite differently in PBEsol than in r²SCAN, so the mean there is probably too high, and its levels unsure.", "At charge +2 in cell 1, the film ends 0.62 eV lower in r²SCAN once the guest is taken out again, and that gain isn't counted.", "At charge +4 in cell 2, the charge may only just stay at the guest, as it didn't in the search's first look, which can have been at another site.", "At charge +5 in cell 2, a site that was lower only by the film's own settling was passed over."]}, "run_times": ["the guest's starting places, by geometry alone, 2 runs: 9 s each on 4 vCPUs (AMD EPYC 9755).", "relaxations with a learned potential, and not DFT, 24 runs (111 atoms): 8 to 72 s each on one shared H100.", "relaxations at each charge, in r²SCAN at the searches' cutoff, in our DFT code, 2 runs (111 atoms): 310 to 319 s each on one H100.", "relaxations at each charge, in r²SCAN at the searches' cutoff, in our DFT code, 16 runs (111 atoms): 225 to 5,457 s each on 4 vCPUs (AMD EPYC 9755).", "relaxations of the film with the guest taken out, in r²SCAN at the searches' cutoff, in our DFT code, 12 runs (110 atoms): 243 to 2,018 s each on 4 vCPUs (AMD EPYC 9755).", "single points in r²SCAN, with the search for lower states, in our DFT code, 12 runs (110 atoms): 85 to 528 s each on 8 vCPUs (AMD EPYC 9755).", "single points in r²SCAN, then r²SCAN+rVV10, then PBEsol, with the search for lower states, in our DFT code, 14 runs (110 to 111 atoms): 94 to 1,080 s each on 8 vCPUs (AMD EPYC, AMD EPYC 9755, Intel Xeon).", "single points in HSE06, then DD-PBE0, with the search for lower states, in our DFT code, 2 runs (110 atoms): 14 to 22 s each on one H200.", "single points in HSE06, then DD-PBE0, with the search for lower states, in our DFT code, 12 runs (111 atoms): 20 to 56 s each on one H100.", "the free atom in r²SCAN, in our DFT code (1 atoms): 185 s on 8 vCPUs (Intel Xeon).", "the free atom in r²SCAN+rVV10, in our DFT code (1 atoms): 312 s on 8 vCPUs (Intel Xeon).", "the free atom in PBEsol, in our DFT code (1 atoms): 91 s on 8 vCPUs (AMD EPYC).", "the free atom in HSE06, in our DFT code (1 atoms): 146 s on 8 vCPUs (AMD EPYC).", "the free atom in DD-PBE0, in our DFT code (1 atoms): 189 s on 8 vCPUs (AMD EPYC 9755).", "the guest's own crystal, relaxed in r²SCAN, in our DFT code (1 atoms): 25 s on 8 vCPUs (Intel Xeon).", "the guest's own crystal, relaxed in r²SCAN+rVV10, in our DFT code (1 atoms): 25 s on 8 vCPUs (Intel Xeon).", "the guest's own crystal, relaxed in PBEsol, in our DFT code (1 atoms): 19 s on 8 vCPUs (AMD EPYC)."]}